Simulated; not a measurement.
{"title": "BH₃(g) → BH₂* + H*, at the two atoms of one dimer (bare Si and bare Si) on Si(001)-2×1, strained by −1.5% in its plane", "sort": "dissociative adsorption", "process": "epitaxy on Si from the vapour, or its doping, pretreatment or contamination", "equation": "BH₃(g) → BH₂* + H*", "surface": "Si(001)-2×1, strained by −1.5% in its plane: rows of dimers, eight to a cell. It is clean. The site is the two atoms of one dimer (Si and Si), which are bare. In the equation, * marks a group on the surface.", "molecules": ["borane"], "series": [{"series": "dissociative adsorption, as the strain changes (reaction: BH₃(g) → BH₂* + H*; crystal: Si; face: (001)-2×1; cover of the other sites: none; at the two atoms of one dimer (bare Si and bare Si))", "what_changes": "the strain", "here": "strained by −1.5% in its plane"}, {"series": "dissociative adsorption, as the reaction changes (crystal: Si; face: (001)-2×1; cover of the other sites: none; strain: strained by −1.5% in its plane; at the two atoms of one dimer (bare Si and bare Si))", "what_changes": "the reaction", "here": "BH₃(g) → BH₂* + H*"}, {"series": "dissociative adsorption, as the crystal changes (reaction: BH₃(g) → BH₂* + H*; face: (001)-2×1; cover of the other sites: none; site: the two atoms of one dimer; strain: strained by −1.5% in its plane)", "what_changes": "the crystal", "here": "Si, at the two atoms of one dimer (bare Si and bare Si)"}], "method": {"slab": "The slab has 7 atomic layers, and was built, before its strain, at the bulk's r²SCAN+rVV10 lattice constants. Its lowest two layers are held, as is the underside's ending of H. The top's reconstruction and cover were chosen, and weren't tested against others. For this record DFT relaxed all but the 64 held atoms of the slab's 144 (Si₁₁₂H₃₂), in a periodic cell of 15.14 by 15.14 Å at 90° (2.29 nm²) that is 25 Å high.", "dft": "Plane-wave PAW DFT in our DFT code, with a cutoff of 510 eV (around which the plane waves fade out), the single k-point (0.25, 0.25), Gaussian smearing of 0.02 eV and a dipole correction. Each gas is one molecule in a box, at the same cutoff. Structures were converged on r²SCAN+rVV10's own forces, to 0.03 eV/Å unless a doubt says otherwise, by our optimiser, in which a learned potential only chooses the next point. Each energy is then a single point with a search for lower electronic states, magnetic ones included. The values in HSE06-D3(BJ), rev-vdW-DF2 and RPBE are such single points on r²SCAN+rVV10's structures, and not those methods' own minima or saddles. RPBE has no dispersion term, so can put a state that dispersion binds, as it does a large adsorbed molecule, far too high.", "search": "Paths were searched with the potential PET-MAD (PET-MAD-S 1.6, learned from r²SCAN without spin), with D3(BJ) added. From 2 choices of reacting atoms it relaxed 210 poses with the bonds half made, tried to climb from 21 of them to saddles, and drove the bonds from 20 other starts, and found 17 paths, repeats included. Some of those tries were on this slab with its other bare atoms of group IV capped by H, since the potential can let them catch the fragments. A saddle from there was only a first guess on the bare slab. 4 of the lowest paths were then tried in DFT. The record gives one that runs downhill from the gas if there is one, and otherwise the lowest, preferring those without side reactions. Each saddle has a negative curvature in DFT, and was followed down on both sides. A lower path, or another reaction altogether, may exist. Any barrier between the gas and the path's start wasn't searched for in DFT.", "zero_point_terms": "They are harmonic, from the vibrations of 10 atoms at and around the reacting bonds, with all the others held. Each is for r²SCAN+rVV10's own states, and needn't suit a method whose value is between others.", "warnings": "The optimiser's points go through the program's interface for dynamics, which can warn of a trajectory's energy whenever the search jumps to an unrelated structure. A real change of electronic state at a given structure shows against its single point, and is then listed as a doubt."}, "known_errors": ["This sort of step missed our check against measurements. Against 3 measured activation energies of hydrides' and HCl's sticking on Si(001) and Ge(001), with zero-point terms added and the lowest of our mechanisms for each, r²SCAN+rVV10 was off by 0.33 eV on average (98% of their mean size), and too low in each. On the same structures the error was 0.26 eV (77%) in HSE06-D3(BJ), 0.21 eV (62%) in rev-vdW-DF2, 0.19 eV (57%) in RPBE. An apparent activation energy of sticking is only a rough measure of the saddle's energy from the gas.", "In 94 random steps of this kind, a second search with two to four times the tries found a path more than 0.1 eV lower, or one with no barrier, in 6, where barriers averaged 1.0 eV. Six slower ones hadn't ended, and neither search can find a mechanism that wasn't among its routes.", "On our structures, mostly of non-metals, VASP's single points repeated 133 of r²SCAN+rVV10's barriers to 0.008 eV on average (1% of their mean size), and 159 reaction energies to 0.012 eV (1%). A finer k-mesh moved such values by under 0.01 eV on average (under 1%), and by 0.17 eV at most.", "Energies are electronic ones, extrapolated to no smearing, with no zero-point, thermal or entropy terms and no spin–orbit coupling. They hold for this slab and coverage, and the slab's size wasn't varied for this case."], "doubts": ["Some of these results are doubtful; see the notes after them."], "reacting_bonds": {"site_and_mechanism": "BH₂ goes to a surface Si atom and H to the other", "bonds_to_form": ["B145–Si12", "H146–Si11"], "bonds_to_break": ["B145–H146"]}, "outcome": "One saddle was found on the path.", "values": [{"quantity": "barrier", "definition": "The energy of the saddle less that of the path's start.", "eV": {"r²SCAN+rVV10": 0.08, "HSE06-D3(BJ)": 0.08, "rev-vdW-DF2": 0.07, "RPBE": 0.08}, "agreement": "The slab's 3 methods with dispersion span 0.01 eV.", "zero_point_term_to_add_eV": {"r²SCAN+rVV10": -0.05}}, {"quantity": "saddle's energy from the gas", "definition": "The energy of the saddle less that of the reactants apart. It's negative where the saddle lies below the gas's level.", "eV": {"r²SCAN+rVV10": -2.08, "HSE06-D3(BJ)": -2.03, "rev-vdW-DF2": -1.85, "RPBE": -1.51}, "agreement": "The slab's 3 methods with dispersion agree on the sign, and span 0.23 eV, or 11% of r²SCAN+rVV10's value. RPBE, without dispersion, has the same sign as r²SCAN+rVV10.", "zero_point_term_to_add_eV": {"r²SCAN+rVV10": 0.06}}, {"quantity": "reverse barrier", "definition": "The energy of the saddle less that of the path's end.", "eV": {"r²SCAN+rVV10": 0.04, "HSE06-D3(BJ)": 0.02, "rev-vdW-DF2": 0.04, "RPBE": 0.05}, "agreement": "The slab's 3 methods with dispersion span 0.02 eV.", "zero_point_term_to_add_eV": {"r²SCAN+rVV10": -0.01}}, {"quantity": "adsorption energy", "definition": "The energy of the path's start less that of the reactants apart. It's negative where the gas binds. In that state Si12–B145 formed already, though none of the step's bonds has parted. Only places near the reacting sites were searched.", "eV": {"r²SCAN+rVV10": -2.15, "HSE06-D3(BJ)": -2.1, "rev-vdW-DF2": -1.92, "RPBE": -1.6}, "agreement": "The slab's 3 methods with dispersion agree on the sign, and span 0.23 eV, or 11% of r²SCAN+rVV10's value. RPBE, without dispersion, has the same sign as r²SCAN+rVV10.", "zero_point_term_to_add_eV": {"r²SCAN+rVV10": 0.11}}, {"quantity": "reaction energy", "definition": "The energy of the path's end less that of the reactants apart. It's negative where the step releases energy. The product is the minimum in which this path ends, and may not be the lowest.", "eV": {"r²SCAN+rVV10": -2.11, "HSE06-D3(BJ)": -2.05, "rev-vdW-DF2": -1.89, "RPBE": -1.56}, "agreement": "The slab's 3 methods with dispersion agree on the sign, and span 0.22 eV, or 10% of r²SCAN+rVV10's value. RPBE, without dispersion, has the same sign as r²SCAN+rVV10.", "zero_point_term_to_add_eV": {"r²SCAN+rVV10": 0.07}}, {"quantity": "reaction energy to the lowest product found", "definition": "The same equation's energy, to the lowest product of a separate search over sites and conformers, which a learned potential proposed and DFT relaxed. No path to that product was calculated. This case's series take this value. Its route or site, before it relaxed: BH₂ goes to a surface Si atom and H to the other. In it Si11 is bonded to H146, Si27, Si23 and Si12; Si12 is bonded to B145, Si24, Si11 and Si28; B145 is bonded to H147, H148, Si12, Si28 and Si16; H146 is bonded to Si11.", "eV": {"r²SCAN+rVV10": -2.49, "HSE06-D3(BJ)": -2.39, "rev-vdW-DF2": -2.24, "RPBE": -1.83}, "agreement": "The slab's 3 methods with dispersion agree on the sign, and span 0.25 eV, or 10% of r²SCAN+rVV10's value. RPBE, without dispersion, has the same sign as r²SCAN+rVV10."}], "rate_constants": {"about": "log₁₀ of rates in s⁻¹ over one saddle at one site, by harmonic transition-state theory. Each takes its method's energies, and r²SCAN+rVV10's quantum vibrations of the atoms that the zero-point terms cover, with those under 50 cm⁻¹ raised to that. The spread is that of the methods with dispersion. It isn't the whole error, since tunnelling, other paths, anharmonic motion and the other atoms' entropy are left out. None is given where a barrier is too low for the theory, or from a molecule that the method binds by under 3kT. They haven't been checked against measurements, and aren't rates of growth or etching.", "tables": [{"of": "Backwards from the path's end over the saddle.", "rates": [{"celsius": 400, "log10_per_second": {"r²SCAN+rVV10": null, "HSE06-D3(BJ)": null, "rev-vdW-DF2": 12.2, "RPBE": 12.2}}, {"celsius": 600, "log10_per_second": {"r²SCAN+rVV10": null, "HSE06-D3(BJ)": null, "rev-vdW-DF2": 12.3, "RPBE": 12.2}}, {"celsius": 800, "log10_per_second": {"r²SCAN+rVV10": null, "HSE06-D3(BJ)": null, "rev-vdW-DF2": 12.3, "RPBE": 12.3}}, {"celsius": 1000, "log10_per_second": {"r²SCAN+rVV10": null, "HSE06-D3(BJ)": null, "rev-vdW-DF2": 12.3, "RPBE": 12.3}}]}]}, "notes": ["HSE06-D3(BJ)'s values are less sure, since the program warned of the surface before the step, the path's start, the saddle and the path's end (dispersion reference change)."], "states": {"about": "All of these are r²SCAN+rVV10's, unless a key names another method. An atom's number is its place in the cell, and a bonded neighbour is any atom within about 1.3 times the sum of the covalent radii, which at a saddle can be a mere contact. Energies count from the surface before the step, with any arriving gas far away. An imaginary wavenumber is from DFT's curvature along a direction that the optimiser's model gave, so its size is a lower limit. Stiff vibrations are the harmonic ones above 1300 cm⁻¹, of the atoms around the reacting bonds alone. Bader's charges are left out where their basins were doubtful, and on a slab with covalent bonds between like atoms, where their signs can mislead. Löwdin's are on another scale, and are too positive by the electrons that their orbitals miss, as their mean shows. A slab's gap and edges are those of the whole thin slab at its k-points, surface states and underside included, so they aren't the material's own. Those points omit Γ, so they can overstate even the slab's gap, and serve only to compare states. Where a molecule has no bound empty level, its LUMO is a state of its box. The dipole is the whole cell's, and is positive where its positive end is on top.", "in_order": [{"state": "the surface before the step", "is": "a minimum", "bonded_neighbours_Å": {"Si11": "Si27 2.32, Si23 2.32, Si12 2.34", "Si12": "Si11 2.34, Si24 2.38, Si28 2.38"}, "loewdin_charges_e": {"Si11": 0.25, "Si12": -0.12, "mean of all atoms": 0.04}, "gap_eV": {"r²SCAN+rVV10": 0.74, "HSE06-D3(BJ)": 1.13}, "band_edges_from_the_vacuum_eV": {"r²SCAN+rVV10": {"highest_filled": -5.41, "lowest_empty": -4.67}, "HSE06-D3(BJ)": {"highest_filled": -5.58, "lowest_empty": -4.45}}, "dipole_e_Å": -0.3}, {"state": "the arriving gas", "is": "a molecule of BH₃", "lengths_Å": {"B145–H146": 1.19}, "stiff_vibrations_per_cm": [2560, 2691, 2692], "bonded_neighbours_Å": {"B145": "H147 1.19, H148 1.19, H146 1.19", "H146": "B145 1.19"}, "loewdin_charges_e": {"B145": 0.02, "H146": 0.06, "mean of all atoms": 0.05}, "homo_lumo_gap_eV": {"r²SCAN+rVV10": 6.27, "HSE06-D3(BJ)": 7.17}}, {"state": "the path's start", "is": "a minimum", "energy_eV": -2.15, "lengths_Å": {"B145–Si12": 2.03, "H146–Si11": 1.61, "B145–H146": 1.42}, "stiff_vibrations_per_cm": [1322, 1714, 2534, 2629], "bonded_neighbours_Å": {"Si11": "H146 1.61, B145 2.27, Si23 2.33, Si27 2.33, Si12 2.37", "Si12": "B145 2.03, Si24 2.33, Si28 2.33, Si11 2.37", "B145": "H147 1.20, H148 1.20, H146 1.42, Si12 2.03, Si11 2.27", "H146": "B145 1.42, Si11 1.61"}, "loewdin_charges_e": {"Si11": 0.31, "Si12": 0.16, "B145": -0.48, "H146": 0.1, "mean of all atoms": 0.04}, "gap_eV": {"r²SCAN+rVV10": 0.79, "HSE06-D3(BJ)": 1.18}, "dipole_e_Å": -0.34, "other_bonds_since_the_reactants": "Si11–B145 formed"}, {"state": "the saddle", "is": "a saddle", "energy_eV": -2.08, "lengths_Å": {"B145–Si12": 1.97, "H146–Si11": 1.52, "B145–H146": 1.91}, "angles_deg": {"H146–B145–Si12": 104, "B145–H146–Si11": 91}, "imaginary_wavenumber_per_cm": 293, "stiff_vibrations_per_cm": [2021, 2562, 2661], "bonded_neighbours_Å": {"Si11": "H146 1.52, Si27 2.34, Si23 2.34, Si12 2.43, B145 2.46", "Si12": "B145 1.97, Si24 2.33, Si28 2.33, Si11 2.43", "B145": "H147 1.19, H148 1.19, Si12 1.97, Si11 2.46", "H146": "Si11 1.52"}, "loewdin_charges_e": {"Si11": 0.22, "Si12": 0.19, "B145": -0.35, "H146": 0.03, "mean of all atoms": 0.04}, "gap_eV": {"r²SCAN+rVV10": 0.8, "HSE06-D3(BJ)": 1.19}, "dipole_e_Å": -0.32}, {"state": "the path's end", "is": "a minimum", "energy_eV": -2.11, "lengths_Å": {"B145–Si12": 1.94, "H146–Si11": 1.5, "B145–H146": 2.55}, "stiff_vibrations_per_cm": [2135, 2567, 2665], "bonded_neighbours_Å": {"Si11": "H146 1.50, Si23 2.35, Si27 2.35, Si12 2.47", "Si12": "B145 1.94, Si28 2.34, Si24 2.34, Si11 2.47", "B145": "H147 1.19, H148 1.19, Si12 1.94", "H146": "Si11 1.50"}, "loewdin_charges_e": {"Si11": 0.2, "Si12": 0.21, "B145": -0.27, "H146": -0.02, "mean of all atoms": 0.04}, "gap_eV": {"r²SCAN+rVV10": 0.8, "HSE06-D3(BJ)": 1.19}, "dipole_e_Å": -0.31}]}, "structures": {"about": "Positions in Å of the reacting groups and the atoms that hold them, with the vacuum along +z. The slab is periodic in its plane, so two bonded atoms may be printed a cell apart. The minima and saddles are r²SCAN+rVV10's.", "the path's start": "Si11 8.34 7.57 14.85; Si12 10.69 7.57 15.12; Si23 7.69 5.55 13.88; Si24 11.25 5.70 13.85; Si27 7.69 9.59 13.89; Si28 11.25 9.45 13.85; B145 9.53 7.57 16.78; H146 8.15 7.57 16.45; H147 9.54 8.61 17.37; H148 9.54 6.53 17.37", "the saddle": "Si11 8.25 7.57 14.97; Si12 10.67 7.57 15.09; Si23 7.69 5.57 13.89; Si24 11.25 5.69 13.84; Si27 7.69 9.57 13.89; Si28 11.25 9.45 13.84; B145 9.81 7.58 16.86; H146 7.94 7.57 16.46; H147 9.66 8.62 17.42; H148 9.66 6.54 17.43", "the path's end": "Si11 8.20 7.57 15.05; Si12 10.67 7.57 15.10; Si23 7.70 5.60 13.89; Si24 11.25 5.70 13.83; Si27 7.70 9.54 13.89; Si28 11.25 9.45 13.83; B145 10.16 7.57 16.97; H146 7.66 7.57 16.45; H147 9.95 8.61 17.53; H148 9.95 6.53 17.52"}, "notes_on_the_results": {"doubts": ["The program warned of the lowest product in HSE06-D3(BJ) (dispersion reference change)."]}, "run_times": ["relaxations with the learned potential PET-MAD and D3(BJ) (144 atoms): 43 s on 8 vCPUs (AMD EPYC).", "r²SCAN+rVV10 relaxation in our DFT code, with the learned potential PET-MAD choosing the steps, 10 runs (144 to 148 atoms): 59 to 207 s each on 16 vCPUs (AMD EPYC, Intel Xeon).", "r²SCAN+rVV10 single point in our DFT code, with a search for lower electronic states, 13 runs (144 to 148 atoms): 159 to 330 s each on 16 vCPUs (AMD EPYC, AMD EPYC 9755, Intel Xeon).", "search for the step's paths with the learned potential PET-MAD and D3(BJ), 2 runs (148 to 162 atoms): 2,377 to 3,809 s each on 16 vCPUs (AMD EPYC).", "r²SCAN+rVV10 relaxation of a molecule in our DFT code, with the learned potential PET-MAD choosing the steps (4 atoms): 18 s on 8 vCPUs (AMD EPYC).", "r²SCAN+rVV10 single point of a molecule in our DFT code, with a search for lower electronic states (4 atoms): 20 s on 8 vCPUs (AMD EPYC).", "r²SCAN+rVV10 search for saddles and their ends in our DFT code, with the learned potential PET-MAD choosing the steps (148 atoms): 1,013 s on 16 vCPUs (AMD EPYC).", "search for the lowest product with the learned potential PET-MAD and D3(BJ) (148 atoms): 281 s on 16 vCPUs (Intel Xeon).", "rev-vdW-DF2 single point in our DFT code, with a search for lower electronic states, 2 runs (144 to 148 atoms): 74 to 155 s each on 16 vCPUs (AMD EPYC, AMD EPYC 9755).", "RPBE single point in our DFT code, with a search for lower electronic states, 2 runs (144 to 148 atoms): 69 to 85 s each on 16 vCPUs (AMD EPYC, Intel Xeon 6975P-C).", "HSE06-D3(BJ) single point in our DFT code, with a search for lower electronic states (148 atoms): 25 s on one H100.", "rev-vdW-DF2 single point of a molecule in our DFT code, with a search for lower electronic states (4 atoms): 9 s on 8 vCPUs (AMD EPYC).", "RPBE single point of a molecule in our DFT code, with a search for lower electronic states (4 atoms): 6 s on 8 vCPUs (AMD EPYC).", "HSE06-D3(BJ) single point of a molecule in our DFT code, with a search for lower electronic states (4 atoms): 12 s on 8 vCPUs (AMD EPYC).", "HSE06-D3(BJ) single point in our DFT code, with a search for lower electronic states (144 atoms): 21 s on one H200.", "rev-vdW-DF2 single points on 3 structures in our DFT code, with a search for lower electronic states (148 atoms): 468 s on 16 vCPUs (Intel Xeon).", "RPBE single points on 3 structures in our DFT code, with a search for lower electronic states (148 atoms): 226 s on 16 vCPUs (AMD EPYC).", "HSE06-D3(BJ) single points on 3 structures in our DFT code, with a search for lower electronic states (148 atoms): 81 s on one H200.", "r²SCAN+rVV10 force constants by finite differences in our DFT code, 4 runs (144 to 148 atoms): 396 to 1,010 s each on 16 vCPUs (AMD EPYC, Intel Xeon).", "r²SCAN+rVV10 force constants by finite differences in our DFT code (4 atoms): 39 s on 8 vCPUs (AMD EPYC)."]}